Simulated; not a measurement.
{"formula": "CaBi2F11", "space_group": "Ibam", "property": "lattice thermal conductivity", "of": {"temperature_K": 300}, "method": {"name": "harmonic phonons by finite displacements in r²SCAN", "program": "Our DFT code for the forces and phonopy 4.13 for the interpolation, with our own scripts for the force constants and sums", "known_error": "In our tests of r²SCAN, 11 of 136 crystals with a measured structure had an imaginary mode, and in 7 crystals whose lowest mode was at 20i to 73i cm⁻¹, VASP's lay within 9 cm⁻¹ of it."}, "notes": ["The electrons are smeared by 0.15 eV, which weakens any anomaly that comes from the Fermi surface.", "In a metal an imaginary mode can depend on the functional: in our test on a compound without moments, one of about 70i cm⁻¹ in r²SCAN was a real 75 in PBEsol.", "The k-points can move a metal's low modes far: in our tests a denser mesh raised one by half in one metal, and made a large imaginary one real in another.", "Wavevectors q are in the reciprocal axes of the conventional cell.", "The vibrations are calculated without spin–orbit coupling, which can shift them with such heavy atoms."], "caution": "Some of these results are doubtful; see the notes after them.", "values": {"conductivity_W_per_m_K": null}, "structure": {"cell": {"a": 8.078, "b": 10.159, "c": 10.775}, "sites": [["Ca", "4a", 0, 0, 0.25], ["Bi", "8j", 0.1435, 0.3186, 0], ["F", "4d", 0.5, 0, 0], ["F", "8j", 0.1281, 0.7159, 0], ["F", "16k", 0.1025, 0.184, 0.1403], ["F", "16k", 0.2327, 0.0722, 0.3672]], "relaxed_in": "r²SCAN", "starting_structure": "a calculated one from the Alexandria database"}, "ground_state": {"method": "r²SCAN", "program": "our DFT code", "energy_above_hull_meV_per_atom": 60, "magnetic_order": "none"}, "notes_on_the_results": {"notes": ["No conductivity was calculated, since the Boltzmann equation needs every phonon to be real.", "The imaginary modes weren't calculated again with more k-points, although too few can make one where the bands are steep.", "There are imaginary modes at 5 of the 5 wavevectors that were calculated. The lowest calculated mode is 175i cm⁻¹ at the zone-boundary point q = (0, 0, 1). It has 96% of its kinetic energy on F. F moves furthest. So the crystal, as calculated, would distort at 0 K, unless zero-point motion prevents it. Heat can make such a structure stable, which harmonic phonons can't show.", "The remaining notes are on the crystal's structure and ground state.", "The ground state's Fermi level lies about 0.9 eV above a gap of about 1.3 eV, with 2 electrons between them for every 28 atoms.", "By the formula's charges, its Bi has a partly filled s shell, so in the real crystal those ions may split into two valences and open a gap. In our tests BaBiO₃, SrBiO₃ and BiO₂ were metals with one Bi site, but had gaps in lower forms with two."]}, "run_times": {"this_property": ["Our DFT code, r²SCAN single point, 108 runs: from 23 s (28 atoms, 128 k-points) to 5.2 min (56 atoms, 64 k-points) on 16 vCPUs, summing to 4.4 h.", "phonopy, phonon spectrum and thermal properties from given force constants (28 atoms): 2 s on 4 vCPUs (AMD EPYC).", "phonopy, phonon density of states from given force constants (28 atoms): 2 s on 4 vCPUs (AMD EPYC).", "Together these used 70 vCPU-hours."]}}